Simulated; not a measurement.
{"formula": "C10H9Cl3IO4S4", "space_group": "P-1", "property": "orbital make-up of the electronic states", "method": {"name": "r²SCAN+rVV10, with Löwdin's projections of the states", "program": "our DFT code", "known_error": "In our tests on 61 crystals, our DFT code and VASP agreed within 0.05 eV on a centre and 1 point on a share nine times in ten, but another choice of orbitals often changes a share by 10 to 60% of itself, and typically moves a centre by 0.1 eV, or by 0.3 for an early metal's d and 0.7 for a metal's p."}, "notes": ["Our DFT code projects the states on free atoms' orbitals, made orthogonal by Löwdin's method, and our own script averages over energy, so counts and shares are approximate.", "A shell's centre is the mean energy of the middle 80% of its filled states, over all its element's atoms, and its marks are the means around their 10% and 90% points. Its count includes its share of the bonds, so a formally empty shell has one too.", "Energies are from the valence-band top, and states are counted down to −12 eV. A shell may have gaps between its marks, so its centre is a mean and needn't be a level. Weight in a distant band can pull a mark far out, and the centre too.", "The shares of the highest filled and the lowest empty state are means over any states that are degenerate with them. Those within 0.3 eV can differ, since a flatter band nearby can outweigh that state.", "The rest of the states lies in shells that aren't named, such as most elements' outer s, or in no orbital, as between the atoms.", "These states are calculated without spin–orbit coupling, which would split I 5p."], "caution": "Some of these results are doubtful; see the notes after them.", "structure": {"cell": {"a": 8.413, "b": 8.683, "c": 12.414, "alpha": 83.87, "beta": 74.53, "gamma": 73.56}, "sites": [["C", "2i", 0.0363, 0.1885, 0.0386], ["C", "2i", 0.0669, 0.8842, 0.8773], ["C", "2i", 0.144, 0.3648, 0.8727], ["C", "2i", 0.182, 0.0532, 0.7116], ["C", "2i", 0.2271, 0.1596, 0.6122], ["C", "2i", 0.233, 0.6336, 0.5105], ["C", "2i", 0.2824, 0.2893, 0.9122], ["C", "2i", 0.3198, 0.9688, 0.7491], ["C", "2i", 0.4146, 0.1522, 0.6088], ["C", "2i", 0.482, 0.0029, 0.6806], ["H", "2i", 0.1241, 0.5839, 0.5425], ["H", "2i", 0.1422, 0.2813, 0.62], ["H", "2i", 0.1399, 0.4544, 0.8049], ["H", "2i", 0.2157, 0.1126, 0.5372], ["H", "2i", 0.3239, 0.5711, 0.439], ["H", "2i", 0.4178, 0.2601, 0.645], ["H", "2i", 0.4942, 0.1486, 0.5236], ["H", "2i", 0.4398, 0.9743, 0.2683], ["H", "2i", 0.5611, 0.8991, 0.6309], ["O", "2i", 0.0558, 0.349, 0.2548], ["O", "2i", 0.1655, 0.5682, 0.2657], ["O", "2i", 0.1984, 0.3476, 0.3955], ["O", "2i", 0.3554, 0.3164, 0.2061], ["S", "2i", 0.0126, 0.9779, 0.219], ["S", "2i", 0.0451, 0.6799, 0.0599], ["S", "2i", 0.2532, 0.1542, 0.0233], ["S", "2i", 0.2856, 0.839, 0.862], ["I", "2i", 0.5195, 0.3375, 0.8529], ["Cl", "2i", 0.1539, 0.8369, 0.4692], ["Cl", "2i", 0.1945, 0.3936, 0.2808], ["Cl", "2i", 0.3406, 0.6163, 0.6187]], "relaxed_in": "r²SCAN+rVV10", "starting_structure": "a measured one from the Crystallography Open Database"}, "values": {"filled_shells": {"C 2p": {"electrons_per_atom": 2.7, "centre_eV": -5.77, "lower_mark_eV": -9.2, "upper_mark_eV": -2.7}, "H 1s": {"electrons_per_atom": 0.6, "centre_eV": -6.1, "lower_mark_eV": -10.2, "upper_mark_eV": -2.8}, "O 2p": {"electrons_per_atom": 4.7, "centre_eV": -4.38, "lower_mark_eV": -9.0, "upper_mark_eV": -2.0}, "S 3p": {"electrons_per_atom": 3.6, "centre_eV": -5.0, "lower_mark_eV": -9.0, "upper_mark_eV": -2.0}, "I 5p": {"electrons_per_atom": 4.8, "centre_eV": -2.78, "lower_mark_eV": -6.0, "upper_mark_eV": -1.6}, "Cl 3p": {"electrons_per_atom": 3.8, "centre_eV": -4.18, "lower_mark_eV": -8.3, "upper_mark_eV": -2.4}}, "shares_within_0.3_eV_of_the_valence_band_top_percent": {"S 3p": 54, "C 2p": 38, "H 1s": 3, "I 5p": 1, "O 2p": 1, "the rest": 3}, "shares_within_0.3_eV_of_the_conduction_band_bottom_percent": {"S 3p": 59, "C 2p": 36, "H 1s": 1, "I 5p": 1, "the rest": 2}, "shares_of_the_highest_filled_state_percent": {"S 3p": 55, "C 2p": 39, "H 1s": 3, "I 5p": 1, "the rest": 3}, "shares_of_the_lowest_empty_state_percent": {"S 3p": 59, "C 2p": 35, "H 1s": 2, "I 5p": 1, "O 2p": 1, "the rest": 2}}, "ground_state": {"method": "r²SCAN+rVV10", "program": "our DFT code", "energy_above_hull_meV_per_atom": 519, "magnetic_order": "none"}, "notes_on_the_results": {"notes": ["What a shell has below the lowest energy that is counted, as in the 2s bands of N, O and F, is left out, so its count can be short. That limit may run through a band here, so the marks and centres of H 1s may depend on it.", "The remaining notes are on the crystal's structure and ground state.", "The crystal's relaxation moved far from the starting structure.", "In our tests on crystals of molecules, so narrow a gap in r²SCAN+rVV10 was typically 25 to 40% narrower than HSE06's, which may itself be too narrow."]}, "run_times": {"this_property": ["Our DFT code, r²SCAN+rVV10 single point with density of states (62 atoms, 48 k-points, 245-point k-mesh for the density of states): 5.7 min on 16 vCPUs (Intel Xeon)."]}}